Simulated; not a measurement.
{"formula": "Mo0.641W0.359S2", "space_group": "R3m", "property": "random alloy", "of": {"alloy": "Mo1-xWxS2", "x": 0.359}, "method": {"name": "r²SCAN+rVV10 on a special quasirandom cell of 117 atoms, at 0 K and without the entropy of mixing; the gap is HSE06's without spin–orbit coupling, self-consistent on one k-point, plus what a dense mesh adds in the end members, and with degenerate band edges averaged", "program": "The DFT code, and icet 4.0 for the arrangement", "known_error": "In our tests on 150 semiconductors to which it gave 1 to 4 eV, HSE06 missed the measured gap by 0.3 eV on average, and was up to about 1 eV too narrow in ionic ones; in 15 alloys, mostly of tetrahedral semiconductors, its bowing was 0.2 eV off on average."}, "notes": ["A point with no name holds a band edge of an end member, and in the alloy may lie on a valley's slope.", "The distances are means over each shared site's 6 nearest atoms.", "The formation energy is relative to bcc Mo, bcc W and orthorhombic S₈.", "Our list of phases has no other structure of this formula, so none was compared.", "Coordinates of k are in the reciprocal axes of the conventional cell."], "values": {"band_gap_eV": 1.48, "band_gap_with_spin_orbit_eV": 1.47, "gap_type": "indirect", "valence_top_at": "zone-boundary point k = (0, 0, 1.5)", "conduction_bottom_at": "near k = (0.33, 0.33, 0)", "least_direct_gap_at_the_points_calculated_eV": 2.17, "gaps_to_the_conduction_edge_at_other_points_eV": {"near k = (0.18, 0.18, 0)": 1.53}, "bowing_at_this_x_eV": 0.09, "end_members_gaps_in_this_structure_eV": {"MoS2": 1.42, "WS2": 1.6}, "mixing_energy_meV_per_atom": -1.5, "interaction_parameter_eV_per_shared_site": -0.02, "formation_energy_eV_per_atom": -0.965, "density_g_per_cm3": 5.87, "volume_Å3_per_atom": 18.07, "volume_above_vegards_law_percent": 0.0, "mean_nearest_neighbour_distances_Å": {"Mo–S": 2.41, "W–S": 2.4}}, "structure": {"cell": {"a": 3.175, "c": 18.63}, "sites": [[{"Mo": 0.641, "W": 0.359}, "3a", 0, 0, 0], ["S", "3a", 0, 0, 0.2498], ["S", "3a", 0, 0, 0.4169]], "relaxed_in": "r²SCAN+rVV10", "starting_structure": "one between the relaxed MoS2 and WS2, both begun in the structure of MoS2, which is a measured one from the Crystallography Open Database"}, "ground_state": {"method": "r²SCAN+rVV10", "program": "dft", "energy_above_hull_meV_per_atom": 0}, "notes_on_the_results": {"notes": ["The structure is the supercell's average, in MoS2's symmetry, and the atoms lie up to 0.02 Å from its sites. A learned potential took the relaxation's first steps, and DFT finished it."]}, "run_times": {"this_property": ["r²SCAN+rVV10 single point, 4 runs (3 atoms): from 3 s (196 k-points, spin-polarised) to 9 s (312 k-points) on 4 vCPUs (AMD EPYC), summing to 22 s.", "r²SCAN+rVV10 relaxation, 4 runs (3 atoms): from 4 s (196 k-points, 8 steps) to 9 s (196 k-points, 7 steps) on 4 vCPUs (AMD EPYC), summing to 24 s.", "r²SCAN+rVV10 relaxation (117 atoms, 2×2×2 k-mesh, 6 steps): 2.5 min on 16 vCPUs (AMD EPYC).", "r²SCAN+rVV10 single point with band energies, 6 runs (3 atoms): from 3 s (196 k-points, bands at 38 k-points) to 5 s (39 k-points, bands at 3 k-points) on 4 vCPUs (AMD EPYC), summing to 23 s.", "r²SCAN+rVV10 single point with band energies (117 atoms, 1 k-point, bands at 7 k-points): 52 s on 16 vCPUs (AMD EPYC).", "The learned potential PET-MAD, first guess at the structure, which DFT may not use (3 atoms): 16 s on 4 vCPUs (AMD EPYC).", "The learned potential PET-MAD, relaxations of the shaken end members, with the choice of their supercell (117 atoms): 47 s on 4 vCPUs (AMD EPYC).", "HSE06 single point with band energies, 4 runs (3 atoms, bands at 3 k-points): from 8 s to 14 s (both of those: 432 k-points) on 16 vCPUs (AMD EPYC), summing to 42 s.", "icet and the learned potential PET-MAD, search for a special quasirandom structure, and its relaxation to start DFT from (117 atoms): 63 s on 4 vCPUs (AMD EPYC).", "r²SCAN+rVV10+SOC single point with band energies, 2 runs (3 atoms, 39 k-points, bands at 3 k-points): 5 to 8 s each on 4 vCPUs (AMD EPYC).", "r²SCAN+rVV10+SOC single point with band energies (117 atoms, 1 k-point, bands at 2 k-points): 2.0 min on 16 vCPUs (AMD EPYC).", "HSE06 single point with unfolded bands (117 atoms, 1 k-point, bands at 3 k-points): 21 min on 32 vCPUs (AMD EPYC).", "Together these used 13 vCPU-hours.", "Its runs, timed or not, include those on its pure end members."]}}